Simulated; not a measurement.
{"formula": "Cs2NpCl4F2", "space_group": "I4/mmm", "property": "orbital make-up of the electronic states", "method": {"name": "r²SCAN+U (U = 1 eV on Np), with Löwdin's projections of the states", "program": "dft", "known_error": "We haven't tested it with a U on an f shell, and without a U another choice of orbitals often changes a share by 10 to 60% of itself, and typically moves a centre by 0.1 eV, or by 0.3 for an early metal's d and 0.7 for a metal's p."}, "notes": ["The DFT code projects the states on free atoms' orbitals, made orthogonal by Löwdin's method, and our own script averages over energy, so counts and shares are approximate.", "A shell's centre is the mean energy of the middle 80% of its filled states, over all its element's atoms, and its marks are the means around their 10% and 90% points. Its count includes its share of the bonds, so a formally empty shell has one too.", "What a shell has below the lowest energy that is counted, as in the 2s bands of N, O and F, is left out, so its count can be short.", "Energies are from the valence-band top, and states are counted down to −12 eV, or −17 for Cs 5p. A shell may have gaps between its marks, so its centre is a mean and needn't be a level. Weight in a distant band can pull a mark far out, and the centre too.", "The U lowers the filled states of the shell that it acts on and raises the empty ones, so these figures depend on its size.", "In reality the 5f states of Np are much changed by spin–orbit coupling and by correlation, which are left out, so their figures are only a rough guide.", "The shares of the highest filled and the lowest empty state are means over any states that are degenerate with them. Those within 0.3 eV can differ, since a flatter band nearby can outweigh that state.", "The rest of the states lies in shells that aren't named, such as most elements' outer s, or in no orbital, as between the atoms. Most metals' empty p shells aren't projected on, so their neighbours' counts and shares take in part of that weight.", "The empty d shell of Cs isn't projected on, so the other atoms' shares take in part of that weight.", "The d shell of Np is wide enough to take in part of the neighbours' states, so its weight in the filled states can be too high.", "These states are calculated without spin–orbit coupling, which would split Cs 5p.", "The remaining notes are on the crystal's structure and ground state.", "The ground state's moments on neptunium are the spins alone, without the orbital moments that spin–orbit coupling brings. The real moments on neptunium, and their order, may be quite different, or they may vanish.", "With spin–orbit coupling a gap in r²SCAN+U is usually too narrow, so it needn't be nearer the real one than the gap without.", "r²SCAN+U can choose the wrong magnetic order, or give one to a crystal that really has none."], "caution": "The crystal's structure or ground state is in some doubt; see the notes after the results.", "values": {"filled_shells": {"Cs 5p": {"electrons_per_atom": 6.0, "centre_eV": -6.72, "lower_mark_eV": -6.8, "upper_mark_eV": -6.6}, "Np 6d": {"electrons_per_atom": 1.5, "centre_eV": -3.1, "lower_mark_eV": -4.6, "upper_mark_eV": -1.9}, "Np 5f": {"electrons_per_atom": 3.7, "centre_eV": -0.74, "lower_mark_eV": -3.1, "upper_mark_eV": 0.0}, "Cl 3p": {"electrons_per_atom": 5.5, "centre_eV": -1.74, "lower_mark_eV": -2.6, "upper_mark_eV": -1.2}, "F 2p": {"electrons_per_atom": 5.4, "centre_eV": -3.67, "lower_mark_eV": -4.5, "upper_mark_eV": -2.7}}, "shares_within_0.3_eV_of_the_valence_band_top_percent": {"Np 5f": 78, "Cl 3p": 16, "F 2p": 5, "the rest": 1}, "shares_within_0.3_eV_of_the_conduction_band_bottom_percent": {"Np 5f": 91, "Cl 3p": 6, "F 2p": 2, "the rest": 1}, "shares_of_the_highest_filled_state_percent": {"Np 5f": 77, "Cl 3p": 15, "F 2p": 7, "the rest": 1}, "shares_of_the_lowest_empty_state_percent": {"Np 5f": 89, "Cl 3p": 7, "F 2p": 3, "the rest": 2}, "other_spins_edge_below_the_valence_band_top_eV": 0.93, "other_spins_edge_above_the_conduction_band_bottom_eV": 0.47, "top_and_bottom_have_opposite_spins": false}, "structure": {"cell": {"a": 7.624, "c": 9.949}, "sites": [["Cs", "4d", 0, 0.5, 0.25], ["Np", "2a", 0, 0, 0], ["Cl", "8h", 0.2463, 0.2463, 0], ["F", "4e", 0, 0, 0.2096]], "relaxed_in": "r²SCAN+U (U = 1 eV on Np)", "starting_structure": "a calculated one, made by putting other elements into a structure from the Materials Project or the Crystallography Open Database and relaxing it with the learned potential PET-OMat"}, "ground_state": {"method": "r²SCAN+U", "program": "dft", "energy_above_hull_meV_per_atom": 38, "magnetic_order": "ferromagnetic", "kind_of_order_is_decided_in_this_method": false}, "notes_on_the_results": {"notes": ["The highest energy at which Cs 5p holds most of the states is −6.61 eV, and the next band begins 2.00 eV above that.", "The remaining notes are on the crystal's structure and ground state.", "The magnetic order is undecided, since the lowest states are too close to rank with confidence. The spins lie 7.3 Å or more apart and hardly couple, so they would be paramagnetic at all but the lowest temperatures.", "The electrons with a U may settle in several states, and this is the lowest that a search found in this cell."]}, "run_times": {"this_property": ["r²SCAN+U single point with density of states (9 atoms, 5×5×5 k-mesh, 11×11×11 k-mesh for the density of states, spin-polarised): 57 s on 16 vCPUs (Intel Xeon)."]}}